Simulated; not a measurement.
{"material": "amorphous SiO₂/largely crystalline HfO₂ with an oxide layer of 75% Ga and 25% Sc", "family": "dipole layers between amorphous silica and largely crystalline hafnia", "design": {"dopant": "Sc", "codopant": "Ga", "share": 75}, "added_cations_1e14_per_cm2": {"Ga": 5.44, "Sc": 1.81}, "method": "Learned potentials made this structure. NEP89 quenched the two films, and PET-MAD relaxed them, and then, with every mass set to 25 u, melted the middle of the stack at 5000 K, held it at 3200 K for 4.5 ps, cooled it to 1400 K in 9 ps and then to 100 K, and relaxed it. r²SCAN at 500 eV (PAW, Γ point, dipole correction) then relaxed it for up to 12 steps, towards 0.12 eV/Å. Atoms tagged 0 stayed where the potentials put them, and those tagged 2 moved as one body. The undoped stacks' and crystalline oxides' values were calculated beforehand in the DFT code, with the same PAW files. A threshold shift is the vacuum step of a blank, which is the same stack with a layer of HfO₂, less this stack's.", "check_against_measurements": "This method missed its check: for six elements, differences between mean shifts were 0.32 V off, where 0.25 was allowed and predicting no change gives 0.44. That supports a large change's direction, and not its size. The other quantities are unchecked. No measured shift was compared for Ga. Measured with Sc alone, in other stacks: −0.05 V for a whole film of its oxide, with fixed charge taken out (Adachi et al., ECS Transactions 11(4), 157, 2007).", "limits": "There is no silicon channel, gate metal or fixed charge, and the layer was put at the interface by hand. The potentials have no explicit long-range electrostatics. PET-MAD's energies favour large dipoles more than r²SCAN's do, so it probably exaggerates differences between layers. The slab's free faces can set its gap. The melt's height is fixed by an assumed volume for each oxide, which the added thickness mostly repeats.", "note": "This is one small glass. Its step scatters from glass to glass by 0.6 to 1.2 V, depending on the layer, so only the mean of many is a prediction. A state's shares are as the DFT code divides it among the atoms, and another division would give other shares.", "zero_of_the_shifts": "The blank only adds HfO₂ to HfO₂, which should shift nothing, yet its vacuum step lies 0.26 ± 0.05 V from that of the stack with no layer, for an unknown cause. So the zero of these shifts is unsure by about that much, and those from the blank were mostly more negative than the measured ones.", "threshold_shift_of_all_cells_V": {"mean": 0.043, "standard_error": 0.068, "cells": 127, "mean_from_the_stack_with_no_layer": 0.308}, "r2SCAN": {"vacuum_step_hafnia_less_silica_eV": -0.504, "slab_gap_eV": 3.788, "highest_filled_state_shares": {"O": 0.95, "Si": 0.0, "Hf": 0.04, "Ga": 0.0, "Sc": 0.0}, "lowest_empty_state_shares": {"O": 0.61, "Si": 0.1, "Hf": 0.08, "Ga": 0.2, "Sc": 0.01}, "threshold_shift_V": -1.089, "largest_force_left_eV_per_angstrom": 0.072, "dopants": {"Ga": {"effective_coordination_number": 4.25, "oxygen_bond_angstrom": 1.89, "share_of_its_oxygens_on_Si": 0.27, "share_of_its_oxygens_on_Hf": 0.73}, "Sc": {"effective_coordination_number": 5.29, "oxygen_bond_angstrom": 2.094, "share_of_its_oxygens_on_Si": 0.0, "share_of_its_oxygens_on_Hf": 0.89}}, "Si_O_Si_bridges": 41, "oxygens_on_one_Si": 13, "O_O_bonds": 0}, "structure_from_the_learned_potentials": {"cell_angstrom": [10.5, 10.5, 29.0], "elements": "O O O Si O Si O Si O O O Si Si O Si O Si O O Si O O O Si Si O O O Si Si O Si O Si O Si O Si O Si O O Si O Si O O O O Si O O O O O O O O O O Si O Si O Si O O O O O Si O O O O O Hf O Hf Hf Hf Hf O O O O Hf O O Hf O O Hf O O Hf O O Hf O O O Hf O O O O Hf O Hf Hf O O O Hf O Hf O Hf O Hf O O Hf O O O O O O O O O O Hf Hf O Hf O Hf O O Hf O O O Ga O Ga Ga Ga Sc O O O Sc O Ga Ga O O O O O", "tags": "00010110010111000001011011011100011010101001101101001010110000110101000111112111221121212222221222112111212122122211121211122221211211212212211211111111111111111111", "positions_angstrom": [[5.747, 2.725, 7.775], [1.735, 3.892, 5.806], [0.318, 4.396, 7.953], [6.415, 2.857, 9.228], [6.294, 5.914, 7.635], [4.805, 3.507, 11.766], [1.481, 3.934, 10.375], [0.259, 4.372, 6.325], [9.318, 0.576, 5.544], [9.293, 7.565, 11.628], [5.131, 6.697, 5.539], [9.82, 9.701, 10.855], [0.72, 5.014, 9.421], [3.822, 10.458, 18.885], [8.843, 1.992, 6.205], [10.344, 5.91, 5.922], [7.461, 5.685, 8.737], [9.013, 8.357, 6.184], [1.593, 8.544, 7.908], [7.758, 7.659, 11.154], [6.5, 4.325, 5.584], [5.838, 9.19, 9.536], [10.068, 10.101, 12.382], [5.953, 2.95, 6.186], [1.669, 8.004, 9.422], [9.374, 5.325, 12.915], [3.918, 0.04, 8.771], [9.986, 5.465, 10.38], [10.437, 6.216, 16.582], [4.293, 8.986, 9.061], [9.634, 3.344, 5.715], [9.035, 6.769, 6.386], [1.346, 0.962, 8.577], [1.751, 3.245, 11.835], [6.028, 10.403, 11.801], [6.416, 5.857, 6.006], [0.458, 8.771, 10.19], [2.049, 9.017, 6.426], [6.896, 1.311, 9.681], [10.226, 0.905, 8.608], [7.248, 6.599, 10.069], [4.352, 7.884, 7.878], [3.193, 3.701, 6.534], [1.583, 6.392, 9.284], [10.175, 6.198, 11.841], [0.735, 9.336, 5.568], [3.122, 8.425, 10.058], [0.92, 1.887, 11.984], [9.304, 1.963, 7.774], [6.638, 10.35, 10.356], [8.743, 6.346, 7.959], [9.842, 10.011, 7.881], [1.43, 4.158, 13.22], [4.4, 3.028, 5.621], [8.087, 9.295, 10.563], [3.531, 5.275, 7.015], [5.29, 3.414, 10.216], [3.306, 2.934, 11.867], [7.236, 1.981, 5.87], [2.794, 10.474, 6.533], [9.833, 9.723, 6.281], [7.792, 6.409, 5.431], [10.307, 1.145, 12.921], [5.108, 8.186, 14.016], [3.943, 6.858, 6.641], [9.741, 0.66, 10.116], [7.516, 4.09, 9.054], [0.689, 5.919, 15.102], [2.828, 7.73, 5.828], [3.059, 2.506, 7.656], [2.815, 0.906, 7.886], [6.841, 7.647, 12.461], [8.916, 5.786, 16.298], [6.959, 3.747, 17.88], [9.078, 2.167, 17.802], [6.996, 4.378, 14.022], [0.434, 5.614, 23.139], [2.632, 8.901, 16.106], [10.143, 1.622, 16.245], [0.14, 1.638, 19.319], [2.185, 8.278, 22.034], [7.433, 5.615, 23.139], [8.971, 0.357, 19.554], [7.004, 0.21, 14.262], [7.435, 6.867, 21.555], [5.603, 9.48, 16.346], [9.184, 8.278, 22.037], [9.386, 3.323, 15.278], [7.432, 4.143, 21.751], [5.681, 3.027, 22.041], [0.433, 9.393, 21.751], [9.182, 4.467, 23.566], [7.435, 0.362, 23.145], [7.432, 1.616, 21.563], [5.762, 5.6, 19.487], [0.434, 0.361, 23.145], [5.688, 9.715, 23.566], [2.184, 4.465, 23.568], [7.461, 4.427, 16.037], [2.086, 2.56, 19.872], [7.436, 9.396, 21.748], [8.933, 1.984, 12.75], [7.463, 6.77, 19.487], [3.647, 6.256, 14.515], [5.678, 1.659, 23.517], [5.645, 8.084, 19.992], [2.182, 6.907, 23.506], [0.36, 6.539, 19.458], [5.683, 6.91, 23.509], [3.932, 5.614, 23.137], [7.236, 2.293, 13.715], [3.93, 4.141, 21.749], [9.182, 9.713, 23.569], [9.185, 1.657, 23.517], [4.283, 7.99, 15.884], [9.378, 8.107, 19.918], [5.674, 6.096, 13.778], [2.181, 1.655, 23.519], [9.231, 9.363, 18.223], [5.681, 4.469, 23.563], [2.25, 3.961, 18.294], [0.762, 5.286, 17.634], [0.013, 7.62, 17.475], [2.181, 3.024, 22.044], [0.433, 6.866, 21.554], [3.934, 6.867, 21.553], [2.186, 9.712, 23.564], [1.173, 6.653, 12.274], [9.186, 6.908, 23.511], [0.621, 10.391, 18.192], [8.854, 10.422, 16.462], [0.433, 1.614, 21.562], [9.083, 5.659, 19.342], [2.11, 5.379, 19.788], [9.182, 3.026, 22.042], [3.901, 6.627, 19.447], [3.93, 1.616, 21.561], [5.686, 8.278, 22.034], [7.49, 8.275, 18.124], [3.936, 0.362, 23.144], [3.938, 9.394, 21.75], [9.277, 2.949, 20.033], [7.594, 2.037, 19.209], [0.434, 4.141, 21.752], [4.156, 7.913, 17.926], [4.871, 5.031, 12.298], [6.971, 0.37, 16.188], [3.82, 5.229, 17.898], [3.93, 1.645, 19.564], [2.07, 5.985, 13.721], [6.222, 9.393, 13.3], [2.37, 9.292, 18.065], [5.633, 2.673, 19.92], [3.933, 2.773, 18.05], [1.062, 2.441, 17.46], [5.625, 9.4, 18.412], [0.321, 1.091, 14.433], [10.268, 4.446, 14.191], [5.269, 4.048, 18.5], [6.657, 0.635, 18.102], [6.981, 2.282, 15.698], [5.692, 2.471, 12.584], [2.113, 7.983, 19.698], [6.056, 5.966, 15.749]]}, "structure_after_r2SCAN": {"cell_angstrom": [10.5, 10.5, 29.0], "elements": "O O O Si O Si O Si O O O Si Si O Si O Si O O Si O O O Si Si O O O Si Si O Si O Si O Si O Si O Si O O Si O Si O O O O Si O O O O O O O O O O Si O Si O Si O O O O O Si O O O O O Hf O Hf Hf Hf Hf O O O O Hf O O Hf O O Hf O O Hf O O Hf O O O Hf O O O O Hf O Hf Hf O O O Hf O Hf O Hf O Hf O O Hf O O O O O O O O O O Hf Hf O Hf O Hf O O Hf O O O Ga O Ga Ga Ga Sc O O O Sc O Ga Ga O O O O O", "tags": "00010110010111000001011011011100011010101001101101001010110000110101000111112111221121212222221222112111212122122211121211122221211211212212211211111111111111111111", "positions_angstrom": [[5.747, 2.725, 7.775], [1.735, 3.892, 5.806], [0.318, 4.396, 7.953], [6.378, 2.888, 9.249], [6.294, 5.914, 7.635], [4.698, 3.533, 11.755], [1.33, 3.94, 10.432], [0.259, 4.372, 6.325], [9.318, 0.576, 5.544], [9.209, 7.605, 11.634], [5.131, 6.697, 5.539], [9.79, 9.679, 10.868], [0.668, 5.033, 9.429], [3.454, 10.627, 18.846], [8.843, 1.992, 6.205], [10.344, 5.91, 5.922], [7.461, 5.685, 8.737], [9.013, 8.357, 6.184], [1.593, 8.544, 7.908], [7.671, 7.69, 11.157], [6.5, 4.325, 5.584], [5.836, 9.198, 9.508], [10.044, 10.08, 12.393], [5.953, 2.95, 6.186], [1.654, 7.997, 9.427], [9.265, 5.289, 12.817], [3.918, 0.04, 8.771], [9.907, 5.557, 10.306], [10.156, 6.35, 16.542], [4.287, 8.984, 9.062], [9.634, 3.344, 5.715], [9.035, 6.769, 6.386], [1.346, 0.962, 8.577], [1.637, 3.258, 11.895], [5.912, 10.39, 11.773], [6.416, 5.857, 6.006], [0.43, 8.747, 10.19], [2.049, 9.017, 6.426], [6.851, 1.345, 9.705], [10.226, 0.905, 8.608], [7.216, 6.618, 10.054], [4.352, 7.884, 7.878], [3.193, 3.701, 6.534], [1.579, 6.382, 9.282], [10.075, 6.218, 11.803], [0.735, 9.336, 5.568], [3.112, 8.423, 10.053], [0.822, 1.895, 12.063], [9.304, 1.963, 7.774], [6.592, 10.373, 10.361], [8.743, 6.346, 7.959], [9.842, 10.011, 7.881], [1.298, 4.17, 13.276], [4.4, 3.028, 5.621], [8.037, 9.331, 10.577], [3.531, 5.275, 7.015], [5.236, 3.482, 10.205], [3.198, 2.949, 11.844], [7.236, 1.981, 5.87], [2.794, 10.474, 6.533], [9.833, 9.723, 6.281], [7.792, 6.409, 5.431], [10.183, 1.131, 12.954], [5.007, 8.212, 14.043], [3.943, 6.858, 6.641], [9.741, 0.635, 10.11], [7.516, 4.09, 9.054], [0.453, 5.991, 15.086], [2.828, 7.73, 5.828], [3.059, 2.506, 7.656], [2.815, 0.906, 7.886], [6.729, 7.69, 12.44], [8.678, 5.834, 16.213], [6.639, 3.862, 17.895], [8.734, 2.289, 17.734], [6.859, 4.435, 13.995], [0.082, 5.785, 23.116], [2.294, 9.099, 16.006], [9.911, 1.6, 16.305], [-0.202, 1.816, 19.314], [1.832, 8.449, 22.011], [7.08, 5.786, 23.116], [8.685, 0.5, 19.533], [6.825, 0.278, 14.247], [7.082, 7.038, 21.532], [5.24, 9.673, 16.302], [8.831, 8.449, 22.014], [9.12, 3.3, 15.192], [7.079, 4.314, 21.728], [5.328, 3.198, 22.018], [0.08, 9.564, 21.728], [8.829, 4.638, 23.543], [7.082, 0.533, 23.122], [7.079, 1.787, 21.54], [5.421, 5.76, 19.469], [0.081, 0.532, 23.122], [5.335, 9.886, 23.544], [1.831, 4.635, 23.546], [7.239, 4.43, 16.046], [1.754, 2.722, 19.869], [7.083, 9.566, 21.725], [8.784, 1.9, 12.706], [7.113, 6.916, 19.472], [3.426, 6.376, 14.544], [5.326, 1.83, 23.494], [5.26, 8.249, 19.952], [1.829, 7.078, 23.484], [0.024, 6.7, 19.444], [5.33, 7.08, 23.486], [3.579, 5.785, 23.114], [7.13, 2.358, 13.711], [3.577, 4.312, 21.726], [8.829, 9.884, 23.546], [8.832, 1.828, 23.494], [3.935, 8.18, 15.815], [9.04, 8.263, 19.89], [5.481, 6.12, 13.833], [1.828, 1.825, 23.497], [8.872, 9.493, 18.204], [5.328, 4.64, 23.54], [1.925, 4.126, 18.3], [0.469, 5.475, 17.638], [-0.338, 7.776, 17.403], [1.828, 3.195, 22.021], [0.08, 7.037, 21.531], [3.581, 7.038, 21.531], [1.833, 9.883, 23.541], [1.065, 6.653, 12.252], [8.833, 7.078, 23.488], [0.255, 10.619, 17.997], [8.505, 10.508, 16.446], [0.08, 1.785, 21.539], [8.739, 5.828, 19.303], [1.781, 5.553, 19.795], [8.829, 3.197, 22.02], [3.549, 6.806, 19.42], [3.578, 1.786, 21.539], [5.333, 8.449, 22.012], [7.129, 8.417, 18.103], [3.583, 0.532, 23.122], [3.585, 9.565, 21.728], [8.935, 3.11, 19.989], [7.259, 2.183, 19.174], [0.081, 4.312, 21.729], [3.791, 8.076, 17.845], [4.703, 5.04, 12.337], [6.652, 0.493, 16.166], [3.484, 5.406, 17.889], [3.597, 1.814, 19.544], [1.872, 6.0, 13.752], [6.11, 9.419, 13.3], [2.019, 9.468, 17.979], [5.295, 2.821, 19.894], [3.6, 2.941, 18.031], [0.73, 2.649, 17.479], [5.255, 9.552, 18.376], [0.116, 1.092, 14.491], [10.049, 4.48, 14.204], [4.938, 4.217, 18.464], [6.353, 0.738, 18.097], [6.667, 2.363, 15.67], [5.616, 2.491, 12.535], [1.749, 8.169, 19.625], [5.821, 5.897, 15.774]]}, "run_times": ["melt and quench of 2 cells with the learned potential PET-MAD, 64 runs (164 atoms): 2,055 to 5,384 s each on 4 vCPUs (AMD EPYC, Intel Xeon).", "r²SCAN relaxation, 128 runs (164 atoms): 103 to 858 s each on 16 vCPUs (AMD EPYC, Intel Xeon).", "HSE06 single point, 4 runs (164 atoms): 388 to 704 s each on 16 vCPUs (AMD EPYC, Intel Xeon)."]}